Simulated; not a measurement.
{"formula": "Hf3Zr3AlSb2", "space_group": "P-62m", "property": "optical response and colour of a metal", "method": {"name": "r²SCAN", "program": "dft", "known_error": "In our tests on 21 metals, its reflectance near 633 nm missed the measured one by 4 percentage points in the median, but by 19 to 28 in copper, TiN and AuAl₂, and in an earlier test by 38 in VN."}, "notes": ["The spectrum is that of independent particles, without local fields or spin–orbit coupling. The free electrons' damping isn't calculated, but taken as 0.1 eV. The transitions between bands are smeared by 0.1 eV, and their lifetimes, which would smooth peaks and dips, are left out.", "A reflectance is a flat surface's at normal incidence, and the colour is that of its mirror reflection in daylight. They and ε are means over polarisations. The film is free-standing and has that mean ε, and the sunlight is AM1.5G. The sphere is far smaller than the wavelength, and a value for a range is a mean over photon energy.", "The lowest plasmon is taken as the first energy at which ε₁ rises through zero with an ε₂ under 2, or under 5 if that zero is sharp. The strongest peak of energy loss can lie far higher. Over 8 eV ε₁ often grazes zero, so the plasmon can be many eV wide, and another zero could have counted. Its energy hasn't been tested against measurement."], "values": {"unscreened_plasma_energy_of_free_electrons_eV": 2.13, "least_unscreened_plasma_energy_over_polarisations_eV": 1.48, "polarisation_of_plasmon_and_onset": "along c", "lowest_plasmon_eV": 17.23, "interband_onset_eV": null, "reflectance_percent": {"450 nm": 43, "550 nm": 50, "633 nm": 59, "650 nm": 59}, "permittivity_at_633_nm": {"ε1": -3.4, "ε2": 23}, "interband_ε2": {"0.5 eV": 36, "0.75 eV": 32, "1 eV": 32, "1.25 eV": 38, "1.5 eV": 34, "2 eV": 21, "3 eV": 14, "5 eV": 7.8}, "plasmonic_quality_−ε1/ε2_at_633_nm": 0.15, "colour_CIELAB": {"L*": 77, "a*": 5, "b*": 9, "C*": 10}, "sunlight_absorbed_by_an_opaque_piece_percent": 46, "daylight_through_a_10_nm_film_percent": 28, "width_of_hyperbolic_range_eV": 0.0, "absorption_of_a_small_sphere_in_water_um2_per_um3": {"400 to 700 nm": 15, "700 to 1350 nm": 3.7}, "mean_interband_ε2_from_800_to_2500_nm": 34}, "structure": {"cell": {"a": 7.59, "c": 3.94}, "sites": [["Hf", "3f", 0.3985, 0, 0], ["Zr", "3g", 0.7542, 0, 0.5], ["Al", "1a", 0, 0, 0], ["Sb", "2d", "1/3", "2/3", 0.5]], "relaxed_in": "r²SCAN", "starting_structure": "a calculated one from the Open Quantum Materials Database"}, "ground_state": {"method": "r²SCAN", "program": "dft", "energy_above_hull_meV_per_atom": 95, "magnetic_order": "none"}, "notes_on_the_results": {"notes": ["The free electrons' plasma energy is 2.13 eV (1.5 across c and 3.0 along c). The plasmon is given for light polarised along c, where the crystal conducts best. That polarisation's ε₁ first rises through zero at 0.53 eV, but with an ε₂ of 24 that is too damped to count as a plasmon. The lowest zero that is sharp, or has little loss, is the plasmon at 17.23 eV.", "Up to 8 eV, the mean ε₂ of the transitions between bands has local peaks of 40 at 1.3 eV and 9.1 at 6.0 eV. For light polarised along c, the ε₂ of the transitions between bands is already over 1 at 0.3 eV, the lowest energy that is looked at, so no onset is given. A clear window, in which it stays under 1 just above the plasmon, is looked for only where the plasmon lies under 5 eV.", "At 633 nm, by axis, ε is −6.1 + 23i across c and 1.9 + 23i along c. Depending on the polarisation, it reflects 61% across c and 55% along c, a contrast of 7 points by the unrounded values.", "The absorption of a small sphere of it in water has no strong, clear peak between 0.5 and 5 eV, but rises to 62 μm² per μm³ by 5 eV. The sphere's plasmon needs ε₁ near −3.5 and a small ε₂.", "From 1.52 eV to 2.23 eV, ε₁ is negative for one polarisation and positive for another, and that is the widest of several such stretches. But to count as hyperbolic it has to be larger in size than ε₂ in both, and no such range is 0.05 eV wide. Within that stretch it comes nearest at 1.89 eV, where ε is −4.0 + 26i across c and 3.8 + 24i along c.", "The remaining notes are on the crystal's structure and ground state.", "The crystal lies 95 meV per atom above another structure of this formula, one from OQMD in space group P-62m too but with its atoms arranged differently."]}, "run_times": {"this_property": ["r²SCAN single point with independent-particle optics (9 atoms, 396 k-points, 160 bands, k·p interpolation between the k-points): 1.7 min on 4 vCPUs (AMD EPYC)."]}}